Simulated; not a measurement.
{"material": "amorphous La₈₄Al₁₆ oxide", "family": "amorphous high-κ oxides", "design": {"base": "La", "second": "Al", "second_percent": 16, "third": null, "third_percent": 0, "fourth": null, "fourth_percent": 0, "nitrogen": 0}, "nominal_atomic_percent": {"Al": 6.4, "La": 33.6, "O": 60.0}, "method": "The learned potential PET-MAD-S 1.6 cooled 6 melts of about 100 atoms (starting temperature 3700 to 4200 K) at 80 to 92 K/ps, with its pressure corrected to DFT's, to 45% of their starting temperature, and then to 300 K in a few ps. r²SCAN+rVV10 then relaxed each glass's atoms and volume at 0 K. Springs kept the hot anions from pairing. So fast a quench leaves more disorder than a real glass has, and the composition may really crystallise or unmix. VASP then calculated the cells in r²SCAN+rVV10 at one k-point, without spin. A cell counts as relaxed if no force is over 0.15 eV/Å. A learned potential proposes how the ions follow a strain or a field, and directions in which it slides are pinned. That can leave one cell's modulus a fifth too high. The moduli are Voigt's averages, an upper bound. Neighbours are counted within 1.32 times the cation's usual distance to its three nearest anions, and their means are over the cations. The mean bond length averages each kind of bond's median. The formation energy is from the elements' crystals and molecules, whose runs had their own cutoff and k-meshes, with no correction. The electrons' responses are plain r²SCAN's. The spectrum is of independent electrons on a finer mesh, with the empty bands raised by HSE06's shift. Tauc's line is fitted where α is 30,000 to 200,000 per cm, and no gap is given where it ends well below the cells' lowest transitions. The index is at 633 nm, from ε∞ in a finite field, with that spectrum's dispersion.", "check_against_measurements": {"summary": "Against measurements on dense films and bulk glasses of oxides and oxynitrides, this method's mean error, and its root-mean-square error in a change, were: density 1% low and 5% (45 cases); Young's modulus 18% low and 21% (29 cases); index 1% high and 3% (34 cases); dielectric constant κ 3% low and 37% (76 cases); Tauc gap 13% low and 23% (31 cases, and 1 with no value). Over amorphous materials of all sorts, they were 1% high and 2% for 50 bond lengths, and 1% high and 13% for 53 coordination numbers. No formation energy or thermal conductivity was compared.", "properties": {"density": {"bar": "met", "least_change_taken_as_resolved": "12%"}, "Young's modulus": {"bar": "missed, with an error in a change of 21% (23% among films), against a bar of 11% and 64% for predicting no change", "least_change_taken_as_resolved": "26%"}, "refractive index": {"bar": "missed, with an error in a change of 4.1% among films, against a bar of 3.5% and 19% for predicting no change", "least_change_taken_as_resolved": "7%"}, "dielectric constant κ": {"bar": "missed, with an error in a change of 37% (45% among films), against a bar of 15% and 90% for predicting no change", "least_change_taken_as_resolved": "57%"}, "Tauc gap": {"bar": "missed, with an error in a change of 23%, against a bar of 9% and 39% for predicting no change", "least_change_taken_as_resolved": "26%"}, "mean bond length": {"bar": "missed, with an error in a change of 2.7% among films, against a bar of 2% and 22% for predicting no change", "least_change_taken_as_resolved": "4%"}, "mean coordination number": {"bar": "missed, with an error in a change of 13% (15% among films), against a bar of 10% and 69% for predicting no change", "least_change_taken_as_resolved": "17%"}}}, "known_limit": "In the comparison with measurements, five of nine films with much La or Zr had a calculated κ of 1.6 to 1.8 times the measured one, though two of LaLuO₃ had a third too little. So a rise in κ that comes from adding either may not be real.", "density_g_per_cm3": {"mean": 5.833, "standard_error": 0.054, "cells": 6}, "youngs_modulus_gpa": {"mean": 81.788, "standard_error": 5.205, "cells": 6}, "refractive_index": {"mean": 2.03, "standard_error": 0.011, "cells": 4}, "static_dielectric_constant": {"mean": 22.913, "standard_error": 0.532, "cells": 4}, "tauc_gap_ev": {"mean": 4.968, "standard_error": 0.052, "cells": 4}, "mean_coordination": {"mean": 6.058, "standard_error": 0.057, "cells": 6}, "mean_bond_length_angstrom": {"mean": 2.39, "standard_error": 0.005, "cells": 6}, "formation_energy_ev_per_atom": {"mean": -3.602, "standard_error": 0.006, "cells": 6}, "reuss_lower_bound_on_youngs_modulus_gpa": 75.858, "neighbours": {"Al": {"O": {"number": 4.0, "median_distance_angstrom": 1.761}}, "La": {"O": {"number": 6.446, "median_distance_angstrom": 2.464}}, "O": {"Al": {"number": 0.422, "median_distance_angstrom": 1.761}, "La": {"number": 3.617, "median_distance_angstrom": 2.464}}}, "spectrum": {"note": "Near and below the gap it includes the defect states that so fast a quench leaves.", "photon_energy_ev": [4.0, 4.5, 5.0, 5.5, 6.0, 6.5, 7.0, 7.5, 8.0], "epsilon_2": [0.0, 0.01, 0.074, 0.338, 1.081, 2.475, 4.296, 4.92, 4.607]}, "notes_on_the_results": {"remarks": ["HSE06's highest filled and lowest empty levels at Γ, which may be a defect's, lie 4.61, 4.86, 4.82, 4.29 eV apart in the cells. It puts the six levels on each side of the gap 1.07 eV further apart, on average, than r²SCAN does.", "Tauc's line is fitted to the cells' mean r²SCAN spectrum of independent electrons, raised by that much, where α is 30,000 to 200,000 cm⁻¹. α first reaches 10,000 cm⁻¹ at 5.10 eV and 100,000 cm⁻¹ at 5.90 eV.", "The cells' own indices are 2.019, 2.030, 2.060, 2.012, and those cells' mean density is 5.877 g/cm³."]}, "run_times": ["melt and quench on the learned potential PET-MAD-S 1.6 (with VASP's single points, to correct its pressure), 6 runs (100 atoms): 3,838 to 4,785 s each on 4 vCPUs (Intel Xeon).", "r²SCAN+rVV10 relaxation in VASP, 6 runs (100 atoms): 521 to 2,326 s each on 16 vCPUs (AMD EPYC, Intel Xeon).", "r²SCAN response to a field in VASP, 4 runs (100 atoms): 1,794 to 4,649 s each on 16 vCPUs (AMD EPYC, Intel Xeon).", "r²SCAN+rVV10 force constants in VASP, 4 runs (100 atoms): 1,650 to 4,526 s each on 16 vCPUs (AMD EPYC, Intel Xeon).", "r²SCAN+rVV10 elastic constants in VASP, 6 runs (100 atoms): 1,984 to 4,798 s each on 16 vCPUs (AMD EPYC, Intel Xeon).", "HSE06 levels in VASP, 4 runs (100 atoms): 392 to 621 s each on 16 vCPUs (AMD EPYC).", "r²SCAN optical spectrum in VASP, 4 runs (100 atoms): 1,079 to 1,886 s each on 16 vCPUs (AMD EPYC, Intel Xeon).", "r²SCAN response to a field in VASP (again, by damped steps, as the Born charges had missed their sum rule) (100 atoms): 3,095 s on 16 vCPUs (Intel Xeon)."]}